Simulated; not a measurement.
{"formula": "Mg6CuIn2", "space_group": "P-62m", "property": "electric field gradients and quadrupole couplings", "method": {"name": "r²SCAN", "program": "dft", "known_error": "In our tests on 74 crystals, 83 quadrupole couplings of various elements lay typically 10% from the measured ones, and within 25% four times in five, though small ones can be far off."}, "notes": ["The gradients are for atoms at rest. Vzz is the tensor's principal value of largest size. A coupling is the size of eQVzz/h, for the isotope's tabulated quadrupole moment Q (Stone, IAEA, INDC(NDS)-0833, 2021). A site's number counts its element's sites in the structure's order.", "Spin–orbit coupling is left out, which can move the gradients at and beside In. In our tests it moved some heavy elements' by next to nothing, and Bi's in Bi₂Se₃ by over half."], "caution": "Some of these results are doubtful; see the notes after them.", "structure": {"cell": {"a": 8.001, "c": 3.401}, "sites": [["Mg", "3f", 0.3674, 0, 0], ["Mg", "3g", 0.7452, 0, 0.5], ["Cu", "1a", 0, 0, 0], ["In", "2d", "1/3", "2/3", 0.5]], "relaxed_in": "r²SCAN", "starting_structure": "a calculated one from the Alexandria database"}, "values": {"sites": {"Mg1": {"Vzz_1e21_V_per_m2": 0.25, "asymmetry": 0.74, "isotope": "25Mg", "quadrupole_coupling_size_MHz": 1.19, "highest_NQR_line_MHz": 0.328}, "Mg2": {"Vzz_1e21_V_per_m2": 0.28, "asymmetry": 0.66, "isotope": "25Mg", "quadrupole_coupling_size_MHz": 1.34, "highest_NQR_line_MHz": 0.374}, "Cu": {"Vzz_1e21_V_per_m2": 1.57, "asymmetry": 0.0, "Vzz_axis": "along c", "isotope": "63Cu", "quadrupole_coupling_size_MHz": 8.34, "highest_NQR_line_MHz": 4.17}, "In": {"Vzz_1e21_V_per_m2": 12.1, "asymmetry": 0.0, "isotope": "115In", "quadrupole_coupling_size_MHz": 226, "highest_NQR_line_MHz": 37.7}}}, "ground_state": {"method": "r²SCAN", "program": "dft", "energy_above_hull_meV_per_atom": 5, "magnetic_order": "none"}, "notes_on_the_results": {"notes": ["At Cu, a coarser mesh of k-points changes the gradient by 13%.", "By Löwdin's projections, Cu's d orbitals hold 9.86 electrons, and dxy + dx²−y² − (dxz + dyz)/2 − dz² is −0.02, with z along the axis of Vzz. These counts move charge from anions to cations, so they compare only between sites with like neighbours, and to about 0.03 electron. A positive imbalance makes Vzz more positive, but uneven p orbitals, which aren't counted, often outweigh it.", "At Mg1, Mg2 and In, a coarser mesh of k-points may change the gradient by up to a quarter, or by 0.04 × 10²¹ V/m² where it is small."]}, "run_times": {"this_property": ["r²SCAN single point with electric field gradients (9 atoms, 2,400 k-points): 19 s on 16 vCPUs (AMD EPYC).", "r²SCAN single point with electric field gradients (9 atoms, 1,216 k-points): 33 s on 4 vCPUs (AMD EPYC).", "r²SCAN single point (9 atoms, 540 k-points): 26 s on 4 vCPUs (AMD EPYC).", "Together these used 9.0 vCPU-minutes."]}}